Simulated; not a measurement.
{"material": "amorphous La₀.₇Al₀.₃O₀.₉₁N₀.₃₉ on monolayer MoTe₂", "family": "amorphous insulators on monolayer channels", "design": {"channel": "MoTe2", "host": "La", "guest": "Al", "share": 0.3, "nitrogen": 0.3}, "what": "one periodic stack of amorphous La₀.₇Al₀.₃O₀.₉₁N₀.₃₉ and monolayer MoTe₂, with two interfaces", "formula": "Al18La42Mo12H8N24O58Te24", "method": "A stack is periodic, with one perfect trigonal prismatic sheet of 12 formula units between the two faces of a film of the insulator. The film was melted and quenched alone by the learned potential PET-MAD, with every mass set to 25 u, and four hydrogens on each face, which extra anions balance (two H₂O in an oxide). Restraints kept it within 21 Å, the anions apart, and each hydrogen on an anion near its face. That potential, with D3's dispersion, laid the sheet on the film and set the stack's height. Then r²SCAN+rVV10 relaxed its atoms for up to about eight steps at Γ, and r²SCAN at one other k-point lined up the sheet and the film's middle by the potentials at their atoms. The insulator's edges are medians over 6 cells of the glass alone, which PET-MAD quenched and r²SCAN relaxed. They are from PBE0 with 1/ε∞ of exact exchange, in one snapshot of PET-MAD's zero-point and 300 K vibrations. The sheet is cut from the 2H crystal, as r²SCAN+rVV10 relaxes that. Its edges are the free sheet's in HSE06, each moved as spin–orbit coupling moves r²SCAN's. The code is our DFT code, but for the crystal, the spin–orbit shifts and the glass's ε∞, which are VASP's.", "check_against_measurements": {"summary": "This method failed its check, against 20 barriers for holes by photoemission on MoS₂ and WS₂ of one or more layers. A change of insulator was 1.31 eV off (root mean square), where 0.5 was allowed and predicting no change gives 1.28. The values were 1.0 eV off, and the worst, one each of TiO₂ and ZnO, 2.5 eV. Three changes of channel on silica were 0.95 eV off, against 0.57. Six conduction edges by internal photoemission were from 0.4 eV too low to 1.4 eV too high. These figures are from before hydrogen was tethered to the anions in the melt. The channel's gap, which the barrier for electrons subtracts, is unchecked, as are the density, the permittivity and the bonds.", "properties": {}}, "caveats": ["The barriers rest on the dipoles of the film's faces, which the potential and the assumed amount of hydrogen set, and the standard errors leave that out. The potential feels no long-range field, and nothing keeps a film unpolarised. So a stack's barriers are for the film's middle, between faces whose own can differ by 2 eV. An insulator that is grown on a sheet may meet it quite differently, and its screening of the sheet's gap isn't included.", "A stack has a gap if r²SCAN gives it over 0.3 eV at its one k-point. The others are averaged in, and the mean is unsound if they are the majority.", "By our own rule, a cell is partly crystallised if its cations' strongest Bragg peak is over half a perfect crystal's. Glassy ones have 0.15 to 0.4 of it, and some lie between.", "The hybrid's gaps of these glasses can miss those of real films by about 2 eV either way. Silica's is 9.9 eV against a measured 8.9 (Afanas'ev and Stesmans, 2000).", "The quick quench leaves defects in some films, such as molecules of water, or silicon with under four anions."], "this_stack": {"electron_barrier_ev": null, "hole_barrier_ev": null, "r2scan_gap_at_one_k_point_ev": 0.241}, "mean_of_all_stacks": {"electron_barrier_ev": null, "hole_barrier_ev": null, "percent_with_a_gap": 25.0}, "partly_crystallised": false, "strongest_bragg_peak_of_the_cations": 0.182, "closest_pair_across_without_hydrogen": {"atoms": "Te–O", "angstrom": 3.08}, "hydrogens_on_no_anion": 0, "oxygens_with_two_or_more_hydrogens": 0, "quench_ps": 15.6, "structure_from_learned_potential": {"lattice_angstrom": [[12.271, 0.0, 0.0], [-6.135, 10.627, 0.0], [0.0, 0.0, 26.127]], "sites_fractional": [["Mo", 0.1871, 0.6676, 0.0634], ["Te", 0.8546, 0.3317, 0.9935], ["Te", 0.8526, 0.3309, 0.128], ["Mo", 0.36, 0.0012, 0.0652], ["Te", 0.0215, 0.669, 0.9931], ["Te", 0.0165, 0.6658, 0.1305], ["Mo", 0.1907, 0.1709, 0.0662], ["Te", 0.8522, 0.8346, 0.9947], ["Te", 0.8553, 0.8374, 0.1315], ["Mo", 0.3554, 0.5022, 0.0658], ["Te", 0.0236, 0.1638, 0.9963], ["Te", 0.0203, 0.1674, 0.1334], ["Mo", 0.5244, 0.8354, 0.0636], ["Te", 0.1917, 0.503, 0.9951], ["Te", 0.1854, 0.5004, 0.1331], ["Mo", 0.5177, 0.3298, 0.0647], ["Te", 0.1943, 0.0053, 0.9994], ["Te", 0.1889, 0.9994, 0.1329], ["Mo", 0.6885, 0.6684, 0.064], ["Te", 0.3543, 0.337, 0.9966], ["Te", 0.3562, 0.336, 0.1346], ["Mo", 0.8531, 0.0015, 0.0636], ["Te", 0.52, 0.6665, 0.9958], ["Te", 0.5249, 0.6699, 0.1336], ["Mo", 0.6833, 0.1639, 0.0619], ["Te", 0.3562, 0.8341, 0.9948], ["Te", 0.3572, 0.8324, 0.1323], ["Mo", 0.8558, 0.5008, 0.0618], ["Te", 0.5183, 0.1662, 0.9938], ["Te", 0.5224, 0.167, 0.1341], ["Mo", 0.0198, 0.8344, 0.0634], ["Te", 0.685, 0.4981, 0.9971], ["Te", 0.6884, 0.4983, 0.1313], ["Mo", 0.024, 0.3339, 0.0626], ["Te", 0.6876, 0.9995, 0.9931], ["Te", 0.6883, 0.0029, 0.132], ["La", 0.7599, 0.7033, 0.7402], ["La", 0.8315, 0.8898, 0.6159], ["O", 0.0675, 0.3052, 0.885], ["Al", 0.282, 0.9936, 0.3722], ["O", 0.4658, 0.305, 0.6503], ["La", 0.2642, 0.8702, 0.7396], ["Al", 0.8183, 0.9538, 0.501], ["O", 0.9372, 0.8421, 0.6805], ["O", 0.3033, 0.5763, 0.5198], ["O", 0.7698, 0.1325, 0.3645], ["La", 0.1146, 0.6482, 0.3725], ["La", 0.9534, 0.1166, 0.3942], ["La", 0.0293, 0.7354, 0.6364], ["La", 0.3694, 0.9702, 0.5973], ["N", 0.6097, 0.5675, 0.8788], ["La", 0.4128, 0.3731, 0.8487], ["O", 0.7389, 0.3174, 0.4266], ["N", 0.2134, 0.7113, 0.4566], ["N", 0.2496, 0.0976, 0.5934], ["O", 0.4338, 0.3295, 0.763], ["La", 0.5099, 0.7409, 0.5668], ["Al", 0.288, 0.8796, 0.477], ["N", 0.2125, 0.1969, 0.6934], ["La", 0.5281, 0.2048, 0.7573], ["La", 0.4423, 0.3043, 0.5544], ["La", 0.737, 0.462, 0.8718], ["N", 0.3554, 0.7303, 0.7489], ["N", 0.7797, 0.6704, 0.245], ["La", 0.0912, 0.8749, 0.2753], ["La", 0.2162, 0.5641, 0.6809], ["O", 0.1615, 0.2778, 0.3632], ["La", 0.8695, 0.1947, 0.7229], ["O", 0.7161, 0.2919, 0.3143], ["N", 0.6347, 0.7433, 0.6561], ["Al", 0.2584, 0.2311, 0.3325], ["La", 0.8932, 0.5004, 0.74], ["O", 0.7363, 0.0254, 0.4731], ["O", 0.9199, 0.9271, 0.3316], ["O", 0.1076, 0.4188, 0.6062], ["O", 0.2163, 0.7997, 0.8511], ["N", 0.5224, 0.807, 0.352], ["N", 0.8308, 0.3219, 0.5655], ["Al", 0.3218, 0.1607, 0.6591], ["O", 0.3277, 0.3118, 0.2755], ["La", 0.7529, 0.9408, 0.8189], ["Al", 0.4068, 0.1055, 0.4496], ["La", 0.558, 0.8636, 0.6955], ["O", 0.7217, 0.6646, 0.3793], ["O", 0.4295, 0.2526, 0.4676], ["O", 0.3652, 0.5356, 0.6132], ["O", 0.93, 0.3851, 0.2485], ["N", 0.3322, 0.4845, 0.7247], ["O", 0.9653, 0.1665, 0.2926], ["Al", 0.4608, 0.4299, 0.307], ["O", 0.2082, 0.2886, 0.8015], ["Al", 0.329, 0.6628, 0.4647], ["N", 0.5476, 0.9338, 0.6057], ["O", 0.1802, 0.7596, 0.2358], ["N", 0.5916, 0.7213, 0.7789], ["O", 0.4707, 0.5738, 0.3137], ["N", 0.9537, 0.0648, 0.5447], ["O", 0.9268, 0.0811, 0.6702], ["O", 0.8107, 0.5812, 0.8024], ["La", 0.3801, 0.833, 0.2822], ["La", 0.1507, 0.4435, 0.8143], ["Al", 0.2454, 0.4614, 0.5658], ["O", 0.9672, 0.5075, 0.845], ["O", 0.3717, 0.0605, 0.6895], ["O", 0.1861, 0.8373, 0.5344], ["N", 0.2313, 0.973, 0.4401], ["Al", 0.8049, 0.2936, 0.3693], ["O", 0.2569, 0.6093, 0.3206], ["Al", 0.4179, 0.6209, 0.7672], ["N", 0.2147, 0.3132, 0.5374], ["La", 0.0995, 0.3877, 0.3018], ["N", 0.3734, 0.5758, 0.8377], ["O", 0.0464, 0.7161, 0.7389], ["O", 0.2282, 0.0766, 0.3307], ["La", 0.1063, 0.2013, 0.6183], ["O", 0.7307, 0.524, 0.6935], ["La", 0.2988, 0.3605, 0.4447], ["Al", 0.3984, 0.6404, 0.3516], ["O", 0.0438, 0.4218, 0.7375], ["N", 0.7101, 0.7973, 0.5307], ["La", 0.0762, 0.1224, 0.8589], ["O", 0.7669, 0.9497, 0.2588], ["O", 0.4826, 0.7872, 0.4749], ["N", 0.9718, 0.4183, 0.3606], ["O", 0.0005, 0.2798, 0.4643], ["O", 0.1746, 0.9807, 0.7956], ["O", 0.9442, 0.7995, 0.5718], ["O", 0.9639, 0.6825, 0.3263], ["O", 0.8751, 0.9117, 0.4455], ["Al", 0.9777, 0.445, 0.5934], ["N", 0.4515, 0.0084, 0.4902], ["La", 0.7551, 0.132, 0.2693], ["La", 0.1117, 0.9887, 0.5185], ["O", 0.0656, 0.9254, 0.8924], ["O", 0.9513, 0.5124, 0.6491], ["La", 0.6108, 0.7133, 0.4417], ["Al", 0.0586, 0.2072, 0.5051], ["La", 0.3996, 0.798, 0.8411], ["Al", 0.0817, 0.687, 0.5024], ["La", 0.6063, 0.41, 0.4127], ["La", 0.3042, 0.0185, 0.8671], ["N", 0.245, 0.8581, 0.3322], ["N", 0.5664, 0.5185, 0.4731], ["La", 0.6629, 0.1052, 0.5441], ["La", 0.767, 0.6311, 0.5285], ["O", 0.5376, 0.0435, 0.2657], ["O", 0.354, 0.5753, 0.4144], ["O", 0.7295, 0.2842, 0.7195], ["O", 0.1189, 0.148, 0.4564], ["La", 0.9312, 0.7854, 0.3996], ["La", 0.6961, 0.3579, 0.6321], ["La", 0.6837, 0.7631, 0.307], ["Al", 0.291, 0.3206, 0.7409], ["O", 0.2362, 0.7853, 0.6526], ["La", 0.8217, 0.505, 0.2827], ["N", 0.9385, 0.6419, 0.4633], ["O", 0.0387, 0.5711, 0.5493], ["La", 0.0094, 0.7663, 0.8271], ["O", 0.6019, 0.4293, 0.2995], ["La", 0.9145, 0.4051, 0.4785], ["O", 0.57, 0.2995, 0.8421], ["O", 0.023, 0.9868, 0.2329], ["O", 0.5871, 0.815, 0.8772], ["O", 0.4063, 0.3392, 0.3672], ["La", 0.5723, 0.9827, 0.4126], ["La", 0.0367, 0.0135, 0.736], ["Al", 0.552, 0.6679, 0.8495], ["La", 0.5183, 0.5156, 0.6655], ["O", 0.6933, 0.0148, 0.7495], ["O", 0.2756, 0.1841, 0.8841], ["O", 0.6348, 0.4837, 0.5862], ["Al", 0.9296, 0.0136, 0.2739], ["La", 0.4959, 0.1899, 0.3004], ["O", 0.9452, 0.1311, 0.7904], ["O", 0.4334, 0.0071, 0.8027], ["O", 0.5433, 0.1897, 0.5788], ["N", 0.459, 0.1062, 0.3817], ["N", 0.8904, 0.87, 0.798], ["H", 0.8377, 0.7482, 0.2238], ["H", 0.1593, 0.7146, 0.2039], ["H", 0.7077, 0.6187, 0.22], ["H", 0.9486, 0.3923, 0.2123], ["H", 0.0105, 0.5235, 0.8773], ["H", 0.6413, 0.609, 0.9137], ["H", 0.0538, 0.3311, 0.9179], ["H", 0.0364, 0.897, 0.9266]]}, "structure_after_r2scan": {"lattice_angstrom": [[12.271, 0.0, 0.0], [-6.135, 10.627, 0.0], [0.0, 0.0, 26.127]], "sites_fractional": [["Mo", 0.1925, 0.658, 0.064], ["Te", 0.8614, 0.3244, 0.9941], ["Te", 0.8603, 0.3209, 0.1273], ["Mo", 0.367, 0.9943, 0.0659], ["Te", 0.0289, 0.6619, 0.994], ["Te", 0.0239, 0.6558, 0.1323], ["Mo", 0.1954, 0.16, 0.0663], ["Te", 0.858, 0.825, 0.9983], ["Te", 0.8616, 0.8302, 0.1317], ["Mo", 0.3641, 0.4974, 0.066], ["Te", 0.032, 0.1558, 0.9953], ["Te", 0.0291, 0.1612, 0.1351], ["Mo", 0.5336, 0.8252, 0.0639], ["Te", 0.1994, 0.4958, 0.9948], ["Te", 0.1922, 0.4914, 0.1332], ["Mo", 0.5264, 0.3217, 0.0642], ["Te", 0.2015, 0.9955, 0.9991], ["Te", 0.1979, 0.9929, 0.1348], ["Mo", 0.69, 0.6568, 0.0653], ["Te", 0.3611, 0.3291, 0.9973], ["Te", 0.3637, 0.3276, 0.1345], ["Mo", 0.8628, 0.9986, 0.0645], ["Te", 0.5272, 0.6581, 0.9948], ["Te", 0.53, 0.6612, 0.1357], ["Mo", 0.6889, 0.1549, 0.0617], ["Te", 0.3646, 0.8262, 0.9963], ["Te", 0.3649, 0.8233, 0.1323], ["Mo", 0.8628, 0.4936, 0.0625], ["Te", 0.5245, 0.1572, 0.9934], ["Te", 0.5307, 0.1603, 0.1343], ["Mo", 0.0303, 0.8259, 0.0652], ["Te", 0.6923, 0.4915, 0.9972], ["Te", 0.6946, 0.4884, 0.1323], ["Mo", 0.0329, 0.3244, 0.062], ["Te", 0.6956, 0.9915, 0.9933], ["Te", 0.695, 0.9956, 0.1329], ["La", 0.7561, 0.7015, 0.7392], ["La", 0.8274, 0.8919, 0.6162], ["O", 0.0565, 0.2972, 0.8869], ["Al", 0.2852, 0.9994, 0.3717], ["O", 0.4732, 0.3031, 0.6578], ["La", 0.2576, 0.8666, 0.7407], ["Al", 0.8163, 0.9571, 0.5005], ["O", 0.9323, 0.8475, 0.6823], ["O", 0.3009, 0.5577, 0.5106], ["O", 0.7739, 0.1386, 0.3644], ["La", 0.1243, 0.6598, 0.3729], ["La", 0.9545, 0.116, 0.3937], ["La", 0.0096, 0.7249, 0.6412], ["La", 0.3628, 0.9673, 0.5997], ["N", 0.6044, 0.5647, 0.8814], ["La", 0.4057, 0.3726, 0.8511], ["O", 0.7392, 0.3192, 0.4278], ["N", 0.2141, 0.7137, 0.4577], ["N", 0.2528, 0.1004, 0.595], ["O", 0.431, 0.3322, 0.7662], ["La", 0.5086, 0.7458, 0.5639], ["Al", 0.2892, 0.8832, 0.4769], ["N", 0.2121, 0.1985, 0.6939], ["La", 0.5197, 0.2032, 0.7564], ["La", 0.4359, 0.2976, 0.5545], ["La", 0.7281, 0.4528, 0.8693], ["N", 0.3421, 0.722, 0.7514], ["N", 0.7985, 0.6812, 0.244], ["La", 0.0949, 0.883, 0.2761], ["La", 0.2079, 0.5638, 0.6797], ["O", 0.16, 0.2812, 0.3617], ["La", 0.8606, 0.1923, 0.7228], ["O", 0.7129, 0.2946, 0.3166], ["N", 0.6295, 0.74, 0.657], ["Al", 0.2596, 0.2375, 0.3317], ["La", 0.8966, 0.5008, 0.7419], ["O", 0.7356, 0.0299, 0.4725], ["O", 0.9242, 0.9353, 0.329], ["O", 0.1083, 0.4159, 0.6024], ["O", 0.2126, 0.8034, 0.8551], ["N", 0.5261, 0.8135, 0.3476], ["N", 0.8295, 0.3276, 0.566], ["Al", 0.3227, 0.1625, 0.661], ["O", 0.3306, 0.3125, 0.2737], ["La", 0.7423, 0.9352, 0.8176], ["Al", 0.406, 0.1091, 0.4495], ["La", 0.5482, 0.8573, 0.6951], ["O", 0.7256, 0.663, 0.3757], ["O", 0.4242, 0.2549, 0.4672], ["O", 0.3628, 0.5414, 0.6094], ["O", 0.9279, 0.4005, 0.2481], ["N", 0.3307, 0.4849, 0.7234], ["O", 0.9666, 0.173, 0.2879], ["Al", 0.4615, 0.4353, 0.3047], ["O", 0.203, 0.2852, 0.8015], ["Al", 0.3285, 0.6622, 0.4614], ["N", 0.5442, 0.9319, 0.6063], ["O", 0.1946, 0.7887, 0.2256], ["N", 0.5848, 0.7226, 0.781], ["O", 0.4716, 0.5797, 0.3086], ["N", 0.9512, 0.0657, 0.5441], ["O", 0.9241, 0.0838, 0.67], ["O", 0.8008, 0.575, 0.802], ["La", 0.3881, 0.8438, 0.2794], ["La", 0.1428, 0.4385, 0.8149], ["Al", 0.2446, 0.4582, 0.5624], ["O", 0.9606, 0.4956, 0.8453], ["O", 0.3646, 0.0563, 0.6913], ["O", 0.1886, 0.8418, 0.5345], ["N", 0.2302, 0.9731, 0.4389], ["Al", 0.8045, 0.2974, 0.3705], ["O", 0.2587, 0.6182, 0.3152], ["Al", 0.411, 0.617, 0.7681], ["N", 0.2164, 0.3071, 0.5371], ["La", 0.0947, 0.3936, 0.3031], ["N", 0.3684, 0.5699, 0.8387], ["O", 0.0403, 0.7218, 0.743], ["O", 0.2327, 0.0835, 0.33], ["La", 0.1044, 0.2028, 0.6189], ["O", 0.774, 0.5528, 0.6854], ["La", 0.2938, 0.3679, 0.4449], ["Al", 0.3999, 0.6464, 0.3465], ["O", 0.0395, 0.4151, 0.739], ["N", 0.7083, 0.8004, 0.5299], ["La", 0.0698, 0.1174, 0.8583], ["O", 0.7674, 0.9538, 0.2565], ["O", 0.4807, 0.7876, 0.4727], ["N", 0.9689, 0.4268, 0.3598], ["O", 0.0088, 0.2886, 0.4645], ["O", 0.1677, 0.9865, 0.8004], ["O", 0.9405, 0.8001, 0.5736], ["O", 0.9773, 0.6962, 0.3269], ["O", 0.8663, 0.912, 0.4433], ["Al", 0.9804, 0.4464, 0.5932], ["N", 0.452, 0.0126, 0.4897], ["La", 0.7555, 0.1379, 0.2712], ["La", 0.1105, 0.9893, 0.5199], ["O", 0.0573, 0.9259, 0.8968], ["O", 0.9719, 0.5115, 0.6524], ["La", 0.6145, 0.7186, 0.4397], ["Al", 0.0582, 0.2071, 0.5049], ["La", 0.393, 0.7954, 0.8409], ["Al", 0.0829, 0.6912, 0.5039], ["La", 0.6046, 0.4125, 0.4126], ["La", 0.3037, 0.0225, 0.8674], ["N", 0.2536, 0.8674, 0.3302], ["N", 0.5723, 0.5274, 0.4715], ["La", 0.6602, 0.1079, 0.5446], ["La", 0.762, 0.6306, 0.5297], ["O", 0.5392, 0.0541, 0.2628], ["O", 0.3499, 0.58, 0.4084], ["O", 0.7239, 0.2906, 0.7215], ["O", 0.1134, 0.1458, 0.4551], ["La", 0.9335, 0.7891, 0.401], ["La", 0.6951, 0.3603, 0.633], ["La", 0.6871, 0.7678, 0.3056], ["Al", 0.2902, 0.3227, 0.7415], ["O", 0.2259, 0.7813, 0.6553], ["La", 0.8223, 0.5117, 0.2898], ["N", 0.941, 0.6508, 0.4647], ["O", 0.0409, 0.574, 0.5499], ["La", 0.0022, 0.7705, 0.8288], ["O", 0.6011, 0.4332, 0.2959], ["La", 0.917, 0.41, 0.4789], ["O", 0.5558, 0.2875, 0.8455], ["O", 0.0202, 0.9878, 0.2286], ["O", 0.5802, 0.8103, 0.8806], ["O", 0.4069, 0.3481, 0.3657], ["La", 0.5717, 0.9875, 0.4121], ["La", 0.0328, 0.0184, 0.7369], ["Al", 0.545, 0.6651, 0.851], ["La", 0.5081, 0.5171, 0.661], ["O", 0.6824, 0.0131, 0.7485], ["O", 0.267, 0.1846, 0.8881], ["O", 0.6238, 0.4799, 0.586], ["Al", 0.9307, 0.0192, 0.2711], ["La", 0.4933, 0.1968, 0.3008], ["O", 0.9359, 0.127, 0.7894], ["O", 0.4274, 0.0038, 0.8032], ["O", 0.5404, 0.1881, 0.5807], ["N", 0.4604, 0.1127, 0.3819], ["N", 0.8832, 0.8663, 0.7983], ["H", 0.8518, 0.7664, 0.2266], ["H", 0.1473, 0.6995, 0.219], ["H", 0.7285, 0.6318, 0.218], ["H", 0.9432, 0.4056, 0.2117], ["H", 0.0036, 0.5205, 0.878], ["H", 0.6647, 0.6254, 0.9085], ["H", 0.0112, 0.3139, 0.9129], ["H", 0.0128, 0.8894, 0.9282]]}, "definitions": "The barrier for holes is the channel's valence edge less the insulator's, and that for electrons is the insulator's conduction edge less the channel's. By our own rule, the glass's valence edge passes over one filled level for every 20 anions, which in oxides usually puts it 0.2 to 0.7 eV under the highest, and with nitrogen can put it further. Its conduction edge passes over up to as many empty levels that are spread over fewer than ten atoms.", "notes_on_the_results": {"why_null": "Most of this design's stacks have no gap, so charge can cross their interfaces and pin the line-up. The mean barriers are left null, as are those of each stack with no gap."}, "run_times": ["r²SCAN and HSE06 on the channel in our DFT code, 2 runs (3 to 12 atoms): 17 to 235 s each on 16 vCPUs (AMD EPYC, Intel Xeon).", "melt, quench and vibrations of the glass with PET-MAD, 6 runs (99 atoms): 1,739 to 2,345 s each on 4 vCPUs (AMD EPYC).", "r²SCAN relaxation of the glass in our DFT code, 6 runs (99 atoms): 188 to 431 s each on 16 vCPUs (AMD EPYC).", "levels of the glass in our DFT code, once with HSE06 and twice with dielectric-dependent PBE0, 6 runs (99 atoms): 230 to 363 s each on 16 vCPUs (AMD EPYC).", "melt and quench of the film with PET-MAD, 16 runs (150 atoms): 1,892 to 2,724 s each on 4 vCPUs (AMD EPYC).", "relaxation of the sheet on the film with PET-MAD and D3, 16 runs (186 atoms): 389 to 907 s each on 4 vCPUs (AMD EPYC).", "r²SCAN+rVV10 relaxation of the stack in our DFT code, 16 runs (186 atoms): 154 to 288 s each on 16 vCPUs (AMD EPYC, Intel Xeon)."]}